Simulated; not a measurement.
{"formula": "NaYSiS4", "space_group": "P2_1/m", "property": "refractive index and optical absorption", "method": {"name": "r²SCAN by independent particles, moved to HSE06's gap, without excitons, local fields, phonons or spin–orbit coupling", "program": "dft", "known_error": "In our tests on 54 crystals with direct gaps over 1.2 eV, it missed the refractive index measured below the gap by 3% on average, while Abbe numbers were about a quarter too high, and absorption near the edge was often only half the measured."}, "notes": ["The onsets share the error of HSE06's gap. In our tests on 150 semiconductors to which it gave 1 to 4 eV, HSE06 missed the measured gap by 0.3 eV on average, and was up to about 1 eV too narrow in ionic ones.", "Coordinates of k are in the reciprocal axes of the conventional cell.", "The remaining notes are on the crystal's structure and ground state.", "The gap in r²SCAN is typically 20 to 30% too narrow, by our tests."], "values": {"refractive_index_at_long_wavelengths": 2.2, "electronic_permittivity": 4.82, "refractive_index_at_589_nm": 2.28, "refractive_index_at_589_nm_by_polarisation": {"nearly perpendicular to the ab plane": 2.24, "along b": 2.27, "at 8° from a": 2.33}, "birefringence_at_long_wavelengths": 0.073, "birefringence_at_589_nm": 0.086, "abbe_number": 20, "onset_of_direct_absorption_at_1_per_μm_eV": 3.91, "onset_above_band_gap_eV": 0.55, "onset_of_direct_absorption_at_10_per_μm_eV": 4.47, "direct_absorption_at_589_nm_per_μm": 0, "efficiency_of_an_ideal_solar_cell_0.5_μm_thick_by_direct_absorption_percent": 0.2}, "structure": {"cell": {"a": 6.378, "b": 6.563, "c": 7.853, "beta": 106.08}, "sites": [["Na", "2e", 0.2455, 0.25, 0.437], ["Y", "2e", 0.2751, 0.25, 0.9453], ["Si", "2e", 0.7355, 0.25, 0.8128], ["S", "2e", 0.9205, 0.25, 0.0819], ["S", "2e", 0.9367, 0.25, 0.6439], ["S", "4f", 0.4878, 0.5012, 0.232]], "relaxed_in": "r²SCAN", "starting_structure": "a calculated one from the Alexandria database"}, "ground_state": {"method": "r²SCAN", "program": "dft", "energy_above_hull_meV_per_atom": 11, "magnetic_order": "none"}, "notes_on_the_results": {"notes": ["Every transition is moved up by 0.60 eV, which makes the least direct gap 3.57 eV, as in HSE06. The band gap in HSE06 is 3.36 eV, and without phonons nothing is absorbed between the two.", "The transition across r²SCAN's least direct gap, at a point near k = (0.45, 0, −0.25), is forbidden or nearly so: its Kane energy 2|p|²/m is under 0.01 eV. The first transition at that point whose mean Kane energy is 1 eV or more lies 1.20 eV higher.", "Direct absorption that is under 1 per μm, but can still matter in a thick piece, begins at the least direct gap of 3.57 eV.", "Some polarisation reaches 1 per μm at 3.80 eV, and at 4.19 eV all of them do, a spread of 0.38 eV. The first polarisation lies along b and the last perpendicular to the bc plane, 90° apart.", "Up to 11 eV, the mean ε₂, smoothed by 0.1 eV, has a peak of 7.8 at 7.7 eV.", "The remaining notes are on the crystal's structure and ground state.", "The crystal lies 11 meV per atom above another structure of this formula, one built by analogy with a form of KYSiS₄, in space group P2_1."]}, "run_times": {"this_property": ["HSE06 single point with band energies (14 atoms, 30 k-points, bands at 4 k-points): 19 s on 16 vCPUs (Intel Xeon).", "r²SCAN single point with independent-particle optics (14 atoms, 60 k-points, 118 bands, k·p interpolation between the k-points): 1.7 min on 4 vCPUs (Intel Xeon).", "r²SCAN single point with independent-particle optics (14 atoms, 60 k-points, 1 k-point for the optics, 38 empty bands): 32 s on 4 vCPUs (Intel Xeon).", "Together these used 14 vCPU-minutes."]}}